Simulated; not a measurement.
{"defect": "interstitial O", "place": "0.2 Å into the monolayer WSe₂ from interface 1, monolayer WSe₂ under amorphous HfO₂", "stack": "amorphous HfO₂ on monolayer WSe₂", "series": ["interstitial O in a stack of amorphous HfO₂ on monolayer WSe₂, by its depth at interface 1, monolayer WSe₂ under amorphous HfO₂"], "model": "The clean cell has 210 atoms and is 13.2 × 11.4 Å in the plane. It repeats 6 Å of monolayer WSe₂ and 14 Å of amorphous HfO₂, with no vacuum. The periodic stack alternates unstrained monolayer WSe₂ with amorphous HfO₂, whose outermost O atoms are 12 Å apart, across van der Waals gaps. Two Se atoms have weak bonds, of 3.2 and 3.3 Å, to exposed Hf. The oxide's faces have 2.7 hydroxyl groups per nm². The oxide was melted and quenched alone, between flat walls, on the learned potential NEP89, and then annealed on the learned potential PET-MAD, while a restraint kept the film from polarising along the normal. This one was chosen from 8 that r²SCAN+rVV10 relaxed, by their energies, gaps, built-in fields and odd coordinations. r²SCAN+rVV10 aged it by keeping whichever of 126 local disturbances lowered it, and relaxed its atoms and its period. It is one model of many possible local structures.", "method": "Plane-wave PAW DFT in our DFT code, with waves that fade out about a cutoff of 510 eV and end at 561, the one k-point (¼, ¼, ¼) and 0.01 eV of Gaussian smearing. The meta-GGA r²SCAN and the screened hybrid HSE06 each relaxed all the atoms, at a fixed lattice. In this stack r²SCAN has rVV10 and HSE06 has D3(BJ), and the others have no dispersion. In the model that corrects for periodic images, the sheet has its bulk crystal's permittivities over one layer's spacing, and a further 0.6 Å of vacuum, with smoothed edges, parts it from the insulator on each side. That width was fitted to the far atoms' potentials in 58 charged states of such stacks with glasses, and in five with h-BN. The learned potential PET-MAD, which knows no charge, relaxed 72 starts near this site and proposed 22 forms. Rough neutral single points, and then the relaxed states' orbitals, suggested which charges could be stable with the Fermi level between about -0.2 and 2.0 eV on HSE06's scale below. No charge past ±4 was tried, nor past ±2 in a cell that differs from the clean one only by an O atom or an added H. r²SCAN relaxed the likeliest forms, and some that were built by rule, with the charge +1, 0, −1 or −2. In each charge that it held, it also relaxed any new form among the lowest two that another learned potential found from those forms and 32 or more distortions. That search had two rounds, whose starts and forms are counted together, repeats included. The second had more and other distortions, and handed up to twice as many forms to r²SCAN. HSE06 relaxed the lowest of them and further starts, with the charge +1, 0, −1 or −2. Each charge's lowest state was then solved again, in every functional, with a free spin and a search for lower electronic states. A charge counts only if it stays at the defect. Its periodic images are removed by this study's own solution of Komsa and Pasquarello's model, with a Gaussian charge and a fitted dipole between layers of calculated permittivity, lined up at the far atoms. As a check, HSE06 relaxed each state again in a cell of twice the area, without that search. A layer's band edges are calculated apart, in the same functional on a k-mesh, and lined up by the potential at its inner atoms. They are the bulk material's, and lack a thin layer's confinement, though a monolayer's are those of the lone sheet. A crystal's have r²SCAN's shift from spin–orbit coupling, which nothing else has, and a glass's lie in the tails of its bands. No energy has vibrations or temperature.", "known_errors": "Against 10 measured levels of dangling bonds at Si and SiC under SiO₂, HSE06 was 0.58 eV off on average (28% of the gap). That failed our check, as it did no better between like cases than predicting no change. On Si its +1/0 levels were on average 0.31 eV too low (28%), and its 0/−1 levels 0.13 eV too high (12%). On SiC those of a C adatom over a second-layer C, which may not be the measured centre, were 2.01 eV too high (62%). Against 46 measured levels of main-group defects in bulk crystals, placed in the middle of such stacks' channels, HSE06 gave a value for 43, and was 0.13 eV off on average (7% of the gap). That missed our marks, but beat predicting no change between like cases. Against 24 measured levels of transition metals placed likewise, HSE06 was 0.18 eV off on average (13% of the gap). That passed our check. Against 9 measured levels in insulators, which are less surely assigned, HSE06 gave a value for 7, and was 0.54 eV off on average (8% of the insulator's calculated gap), mostly too low. That missed our marks, but beat predicting no change between like cases. Against 36 measured valence offsets at insulators, HSE06 was 0.73 eV off on average (36% of their size), mostly too low. That missed our marks, but beat predicting no change between like cases. HSE06's isotropic hyperfine couplings were a median of 22% from 9 measured ones. That missed our marks, but beat predicting no change between like cases. A 4×4 k-mesh moved r²SCAN's formation energies of seven defects by up to 0.03 eV (about 1%) in a stack on Si that is 12 Å wide, and a Si vacancy's by 0.18 eV (about 5%) in one of 11 Å. The search for forms had one round unless the method says two, and it can miss a lower one, above all in a glass. After one round, a harder search put some charge over 0.1 eV lower in r²SCAN in 18 of 70 random defects, by 0.55 eV on average (19% of those formation energies) and up to 1.3. After two, a third round did so in 8 of 50 others, by 0.47 eV on average (23% of those formation energies) and up to 1.0. A state with fewer than two unpaired electrons had our DFT code's light search for lower electronic states, and its standard one lowered none of 180 such states. In 139 defects, VASP's r²SCAN levels on the same structures differed by 0.02 eV on average (0.8% of the first layer's HSE06 gap).", "notes": ["In HSE06's charge −2 the added atom has displaced one of the stack's own, which leaves O185 as the interstitial. ", "In charge −2 it lies 4.1 Å into the amorphous HfO₂ from interface 1, monolayer WSe₂ under amorphous HfO₂.", "At a level outside the gap of monolayer WSe₂, one of the two charges would in time give its carrier to those bands. It stays at the defect here, since this thin cell's gap is wider or its own atoms hold it.", "In the cell of twice the area, the stack rearranged far from the defect in charge −2, so that gives no check."], "conventions": "Edges, levels and orbitals count from each functional's own valence edge of monolayer WSe₂, where that layer comes nearest to the defect. A formation energy has the Fermi level there, and exchanges atoms with O₂ molecules. Atoms keep their numbers in the clean stack. The near atoms' places count from the defect's centre, with z across the layers. Each is at its periodic image nearest that, so a bond may cross the cell's edge. An IAO charge is an atom's charge in our DFT code's intrinsic atomic orbitals. A distortion leaves out any shift of the whole sheet against the film.", "band_edges_eV": {"HSE06": {"monolayer WSe₂": {"valence": 0.0, "conduction": 1.75}, "amorphous HfO₂": {"valence": -2.36, "conduction": 3.19}}, "HISS": {"monolayer WSe₂": {"valence": 0.0, "conduction": 1.82}, "amorphous HfO₂": {"valence": -2.9, "conduction": 3.45}}, "TASK": {"monolayer WSe₂": {"valence": 0.0, "conduction": 1.49}, "amorphous HfO₂": {"valence": -1.87, "conduction": 3.45}}, "r²SCAN": {"monolayer WSe₂": {"valence": 0.0, "conduction": 1.41}, "amorphous HfO₂": {"valence": -1.81, "conduction": 2.61}}}, "lowest held charges as the Fermi level rises through the gap of monolayer WSe₂": {"HSE06": ["−2"], "HISS": ["0", "−2"], "TASK": ["−2"], "r²SCAN": ["−2"]}, "charge_transition_levels": [{"charges": "0/−1", "eV": {"HSE06": 1.15, "HISS": 1.26, "TASK": 1.31, "r²SCAN": 0.83}, "against monolayer WSe₂": {"in the gap": ["HSE06", "HISS", "TASK", "r²SCAN"]}, "in_HSE06": {"both_charges_can_be_the_lowest": false, "note": "The two charges differ in their bonds, so the distortion and any relaxation energy include that rebonding, which may have a barrier.", "from the edges of monolayer WSe₂, eV": {"over_valence": 1.15, "under_conduction": 0.6}, "from the edges of amorphous HfO₂, eV": {"over_valence": 3.52, "under_conduction": 2.04}, "at the fixed atoms of charge −1": {"vertical_level_eV": 0.24, "relaxation_energy_eV": 0.91}, "eV in a cell of twice the area": 1.18}}, {"charges": "0/−2", "eV": {"HSE06": -0.03, "HISS": 0.0, "TASK": -0.25, "r²SCAN": -0.41}, "against monolayer WSe₂": {"under the valence edge": ["HSE06", "TASK", "r²SCAN"], "in the gap": ["HISS"]}, "in_HSE06": {"both_charges_can_be_the_lowest": true, "note": "The two charges differ in their bonds, so the distortion and any relaxation energy include that rebonding, which may have a barrier.", "from the edges of monolayer WSe₂, eV": {"over_valence": -0.03, "under_conduction": 1.78}, "from the edges of amorphous HfO₂, eV": {"over_valence": 2.33, "under_conduction": 3.22}}}, {"charges": "−1/−2", "eV": {"HSE06": -1.22, "HISS": -1.26, "TASK": -1.82, "r²SCAN": -1.64}, "against monolayer WSe₂": {"under the valence edge": ["HSE06", "HISS", "TASK", "r²SCAN"]}, "in_HSE06": {"both_charges_can_be_the_lowest": false, "note": "The two charges differ in their bonds, so the distortion and any relaxation energy include that rebonding, which may have a barrier.", "from the edges of monolayer WSe₂, eV": {"over_valence": -1.22, "under_conduction": 2.97}, "from the edges of amorphous HfO₂, eV": {"over_valence": 1.15, "under_conduction": 4.41}, "at the fixed atoms of charge −1": {"vertical_level_eV": 1.38, "relaxation_energy_eV": 2.6}}}], "U = E(q+1) + E(q−1) − 2E(q), in eV, by q": {"−1": {"HSE06": -2.37, "HISS": -2.52, "TASK": -3.14, "r²SCAN": -2.47}}, "charge_states": [{"charge": "0", "formation_energy_eV": {"HSE06": -0.86, "HISS": -0.74, "r²SCAN": -0.94}, "in_HSE06": {"net_spin_moment_mu_B": 0, "atoms": [{"atom": "O211", "bonds_angstrom": {"Se7": 1.685, "Hf94": 2.068}, "bond_angles_degrees": [146.8], "iao_charge": -0.8}], "new_bonds_angstrom": {"Se7–O211": 1.69, "Hf94–O211": 2.07}, "largest_move_of_a_host_atom_angstrom": {"within 5 Å": 0.33, "beyond": 0.15}, "included_correction_for_periodic_images_eV": -0.03, "near_atoms_angstrom": {"O211": [0.0, 0.0, 0.0], "Se7": [-0.32, 0.06, -1.65], "Hf94": [0.12, 1.05, 1.78], "O128": [-1.84, 0.36, 2.1], "O185": [0.17, -0.88, 2.79], "O150": [-0.38, 2.83, 1.01], "O132": [2.14, 0.72, 2.22], "Se18": [2.93, 0.05, -1.44], "Se39": [1.27, -2.81, -1.46], "Se21": [1.3, 2.93, -1.45], "W17": [1.36, -0.94, -3.15], "W20": [-0.39, 2.05, -3.09], "Se27": [-2.03, -2.84, -1.38], "W6": [-2.12, -0.95, -3.03], "Se10": [-2.06, 2.9, -1.39], "Hf68": [-1.78, -1.55, 3.05], "Se2": [-3.72, 0.03, -1.35]}}, "change of HSE06's formation energy in a cell of twice the area, eV": 0.0, "higher_forms_without_the_electronic_search": {"r²SCAN": [{"eV_higher": 1.55, "net_spin_moment_mu_B": 0, "new_bonds_angstrom": {"Se7–O211": 1.78, "W20–O211": 2.35, "Hf94–O211": 2.26}, "broken_bonds_angstrom": {"Se8–Hf83": 3.65}}, {"eV_higher": 1.83, "net_spin_moment_mu_B": 0, "new_bonds_angstrom": {"W6–O211": 2.1, "Se7–Hf94": 3.07, "Se7–O211": 1.73}}, {"eV_higher": 1.91, "net_spin_moment_mu_B": 0, "new_bonds_angstrom": {"W6–O211": 2.07, "Se27–O211": 1.73}}]}}, {"charge": "−1", "formation_energy_eV": {"HSE06": 0.29, "HISS": 0.53, "r²SCAN": -0.11}, "in_HSE06": {"net_spin_moment_mu_B": 1, "atoms": [{"atom": "O211", "bonds_angstrom": {"Se7": 1.856, "Hf94": 1.957}, "bond_angles_degrees": [135.6], "iao_charge": -0.79}, {"atom": "W6", "bonds_angstrom": {"Se28": 2.483, "Se3": 2.502, "Se2": 2.528, "Se8": 2.53, "Se27": 2.532, "Se7": 2.597}, "iao_charge": 0.28, "iao_charge_in_the_clean_stack": 0.32}, {"atom": "Hf65", "bonds_angstrom": {"O190": 1.921, "O144": 2.025, "O125": 2.078, "O187": 2.095, "O177": 2.121, "O183": 2.549}, "iao_charge": 1.54, "iao_charge_in_the_clean_stack": 1.55}, {"atom": "O178", "bonds_angstrom": {"Hf95": 2.144, "Hf67": 2.202, "Hf62": 2.205}, "bond_angles_degrees": [91.3, 98.8, 165.4], "iao_charge": -0.84, "iao_charge_in_the_clean_stack": -0.86}], "new_bonds_angstrom": {"Se7–O211": 1.86, "Hf94–O211": 1.96}, "broken_bonds_angstrom": {"Hf65–O178": 2.9}, "largest_move_of_a_host_atom_angstrom": {"within 5 Å": 0.26, "beyond": 0.23}, "hirshfeld_spins": {"W6": 0.36, "O211": 0.23, "Se7": 0.21}, "hyperfine_couplings_MHz": [{"atom": "Se7", "isotope": "Se-77", "isotropic": 1944.3, "principal_values": [1838.6, 1922.8, 2071.5]}, {"atom": "O211", "isotope": "O-17", "isotropic": -109.1, "principal_values": [-191.6, -68.5, -67.2]}, {"atom": "W6", "isotope": "W-183", "isotropic": 109.1, "principal_values": [84.5, 107.2, 135.7]}, {"atom": "Hf94", "isotope": "Hf-177", "isotropic": 17.8, "principal_values": [15.2, 15.8, 22.4]}], "localised_orbitals": [{"eV": 0.18, "spin": "up", "filling": 1.0, "share_on_the_near_atoms": 0.45, "largest_shares": {"W6": 0.23, "Se7": 0.2, "O211": 0.15}}, {"eV": 1.44, "spin": "down", "filling": 0.0, "share_on_the_near_atoms": 0.46, "largest_shares": {"W6": 0.18, "Se7": 0.17, "O211": 0.16, "W20": 0.03}}], "included_correction_for_periodic_images_eV": 0.06, "near_atoms_angstrom": {"O211": [0.52, 0.24, 0.05], "Se7": [-0.47, -0.03, -1.49], "Hf94": [0.2, 1.1, 1.79], "O128": [-1.77, 0.37, 2.04], "O185": [0.23, -0.82, 2.86], "O150": [-0.37, 2.87, 1.04], "Se18": [2.79, -0.04, -1.49], "O132": [2.23, 0.79, 2.32], "Se21": [1.15, 2.83, -1.5], "Se39": [1.11, -2.88, -1.49], "W17": [1.14, -0.98, -3.15], "W20": [-0.52, 1.88, -3.11], "Hf68": [-1.72, -1.51, 3.05], "Se10": [-2.19, 2.79, -1.43], "Se27": [-2.17, -2.9, -1.45], "W6": [-2.23, -1.01, -3.13], "Se2": [-3.83, -0.07, -1.42], "Se8": [-0.56, -0.02, -4.76], "Se28": [-2.24, -2.91, -4.74], "Se3": [-3.89, -0.05, -4.74], "O125": [3.02, -3.66, -7.71], "O187": [5.86, -1.46, -7.64], "O177": [3.77, -1.4, -9.24], "Hf65": [4.85, -3.07, -8.51], "Hf95": [-4.08, -4.03, -8.59], "O190": [5.55, -4.55, -7.51], "Hf62": [-5.42, -2.66, 8.85], "O144": [4.4, -3.7, 9.75], "O183": [6.15, -1.78, 9.85], "O178": [-5.92, -4.11, -9.7], "Hf67": [-6.59, 5.56, -8.55]}}, "change of HSE06's formation energy in a cell of twice the area, eV": 0.04, "higher_forms_without_the_electronic_search": {"r²SCAN": [{"eV_higher": 1.0, "net_spin_moment_mu_B": 1, "new_bonds_angstrom": {"Se27–O211": 2.15, "Hf68–O211": 1.98, "Hf91–O163": 2.47}, "broken_bonds_angstrom": {"Hf62–O178": 2.88, "Hf68–O140": 3.11}}, {"eV_higher": 2.32, "net_spin_moment_mu_B": 1, "new_bonds_angstrom": {"W6–O211": 2.09, "Se7–Hf94": 3.06, "Se7–O211": 1.73}, "broken_bonds_angstrom": {"W6–Se7": 3.26, "Hf54–O148": 2.97, "Hf65–O178": 3.01}}, {"eV_higher": 2.57, "net_spin_moment_mu_B": 1, "new_bonds_angstrom": {"W6–O211": 2.13, "Se27–O211": 1.73}}]}}, {"charge": "−2", "formation_energy_eV": {"HSE06": -0.93, "HISS": -0.73, "r²SCAN": -1.75}, "in_HSE06": {"net_spin_moment_mu_B": 0, "atoms": [{"atom": "O211", "bonds_angstrom": {"Hf73": 2.056, "Hf68": 2.121, "Hf94": 2.346}, "bond_angles_degrees": [87.3, 98.2, 128.4], "iao_charge": -0.83}, {"atom": "Hf54", "bonds_angstrom": {"O114": 1.995, "O177": 2.075, "O127": 2.089, "O191": 2.093, "O164": 2.124, "O102": 2.234}, "iao_charge": 1.52, "iao_charge_in_the_clean_stack": 1.52}, {"atom": "O148", "bonds_angstrom": {"Hf75": 2.049, "Hf66": 2.073, "Hf92": 2.084}, "bond_angles_degrees": [101.5, 113.1, 145.5], "iao_charge": -0.76, "iao_charge_in_the_clean_stack": -0.78}, {"atom": "Hf58", "bonds_angstrom": {"O136": 2.007, "O176": 2.085, "O145": 2.087, "O157": 2.099, "O152": 2.159, "O185": 2.269, "O151": 2.398}, "iao_charge": 1.48, "iao_charge_in_the_clean_stack": 1.53}, {"atom": "O101", "bonds_angstrom": {"Hf64": 1.943, "Hf52": 2.143, "Hf63": 2.231}, "bond_angles_degrees": [103.5, 105.4, 109.2], "iao_charge": -0.74, "iao_charge_in_the_clean_stack": -0.81}, {"atom": "Hf64", "bonds_angstrom": {"O101": 1.943, "O162": 2.023, "O193": 2.141, "O188": 2.148, "O159": 2.183, "O141": 2.216}, "iao_charge": 1.56, "iao_charge_in_the_clean_stack": 1.61}, {"atom": "O109", "bonds_angstrom": {"Hf96": 2.118, "Hf71": 2.149, "Hf74": 2.172}, "bond_angles_degrees": [93.3, 101.2, 150.6], "iao_charge": -0.82, "iao_charge_in_the_clean_stack": -0.83}, {"atom": "Hf65", "bonds_angstrom": {"O190": 1.913, "O144": 2.011, "O125": 2.075, "O187": 2.106, "O177": 2.164, "O183": 2.413}, "iao_charge": 1.53, "iao_charge_in_the_clean_stack": 1.55}], "new_bonds_angstrom": {"Hf58–O185": 2.27, "Hf68–O211": 2.12, "Hf73–O211": 2.06, "Hf82–O185": 2.19, "Hf94–O211": 2.35, "Hf98–O152": 2.49}, "broken_bonds_angstrom": {"Hf54–O148": 3.16, "Hf58–O101": 3.18, "Hf64–O109": 2.9, "Hf65–O178": 3.1, "Hf68–O185": 3.24, "Hf70–O145": 3.21}, "largest_move_of_a_host_atom_angstrom": {"within 5 Å": 2.29, "beyond": 0.57}, "included_correction_for_periodic_images_eV": 0.12, "near_atoms_angstrom": {"Se7": [-0.55, 0.02, -1.41], "Hf94": [0.07, 1.21, 2.24], "O211": [0.27, -1.12, 2.44], "O128": [-1.79, 0.35, 2.04], "O150": [-0.31, 2.77, 1.06], "Se18": [2.73, 0.02, -1.41], "O132": [2.1, 0.89, 2.4], "Se39": [1.07, -2.85, -1.44], "W17": [1.09, -0.93, -3.08], "Se21": [1.11, 2.88, -1.45], "W20": [-0.57, 1.92, -3.07], "Hf68": [-1.74, -1.55, 2.96], "Se27": [-2.21, -2.87, -1.4], "Se10": [-2.23, 2.85, -1.4], "W6": [-2.23, -0.95, -3.04], "Se2": [-3.87, -0.01, -1.37], "Hf73": [1.86, -0.78, 3.69], "O185": [0.22, 0.63, 4.32], "O136": [-0.01, 2.84, 3.51], "O162": [-0.97, -3.54, 3.03], "Hf63": [-0.8, 4.27, 2.3], "O193": [2.36, -2.84, 3.64], "O159": [2.64, -4.31, 1.74], "Hf64": [0.9, -4.31, 3.06], "O176": [2.97, 3.15, 3.5], "Hf58": [1.49, 2.45, 4.79], "O188": [0.21, -5.47, 1.39], "O157": [2.69, 0.75, 5.07], "O101": [0.63, 5.3, 3.67], "Hf74": [4.2, -3.89, 3.15], "O141": [0.59, -4.1, 5.24], "O152": [0.69, 1.61, 6.61], "Hf71": [2.7, -3.28, 5.84], "O145": [0.84, 4.03, 5.99], "O109": [3.19, -5.03, 4.69], "Hf96": [4.14, 4.52, 4.51], "O151": [3.31, 3.41, 6.02], "Hf52": [-0.48, 5.47, 5.5], "O114": [1.51, -0.61, -7.83], "O125": [3.01, -3.66, -7.74], "O127": [1.89, -0.72, 8.91], "Hf75": [4.86, 1.76, 7.94], "O164": [4.18, 1.02, -8.52], "O187": [5.74, -1.39, -7.62], "Hf54": [2.45, 0.17, -9.41], "O102": [0.27, 0.54, -9.75], "Hf66": [4.53, -2.11, 8.53], "O191": [2.3, 2.26, -9.45], "O148": [4.94, -0.1, 8.79], "Hf65": [4.83, -3.06, -8.54], "O177": [3.81, -1.39, -9.46], "O190": [5.63, -4.51, -7.58], "Hf92": [5.65, -0.07, -9.38], "O144": [4.45, -3.79, 9.76], "O183": [6.23, -1.94, 9.97]}}, "higher_forms_without_the_electronic_search": {"r²SCAN": [{"eV_higher": 2.11, "net_spin_moment_mu_B": 0, "new_bonds_angstrom": {"Hf94–O211": 1.83}}]}}], "to_add_to_HSE06's_formation_energies_eV": {"with O from amorphous HfO₂ that is in equilibrium with the element Hf": 5.25}, "charges_tried_and_not_held": {"HSE06": {"+1": "a hole lay in the stack's own filled states, wholly or in part"}, "r²SCAN": {"+1": "a hole lay in the stack's own filled states, wholly or in part"}}, "agreement_of_the_functionals": {"formation_energies_of_one_sign": "2 of 3"}, "run_times": ["r²SCAN relaxation in our DFT code, 24 runs (210 to 211 atoms): 117 to 3,683 s each on 16 vCPUs (AMD EPYC, AMD EPYC 9755, Intel Xeon, Intel Xeon 6975P-C).", "search of the defect's forms with the learned potential PET-MAD, 2 runs (211 atoms): 321 to 465 s each on 16 vCPUs (AMD EPYC).", "r²SCAN single point with a search for lower states in our DFT code, 4 runs (210 to 211 atoms): 329 to 450 s each on 32 vCPUs (AMD EPYC).", "r²SCAN rough single points on the proposed forms in our DFT code, 3 runs (211 atoms): 131 to 235 s each on 16 vCPUs (AMD EPYC, Intel Xeon).", "relaxations with a learned potential, and not DFT, 6 runs (211 atoms): 10 to 16 s each on one shared H100.", "HSE06 relaxation in our DFT code, 2 runs (210 to 420 atoms): 37 to 58 s each on one H200.", "HSE06 single point with a search for lower states in our DFT code (210 atoms): 66 s on one H200.", "HSE06 relaxation in our DFT code, 5 runs (211 atoms): 475 to 2,296 s each on 32 vCPUs (AMD EPYC, AMD EPYC 9755).", "HSE06 single point with a search for lower states in our DFT code, 5 runs (211 atoms): 1,673 to 4,367 s each on 32 vCPUs (AMD EPYC, Intel Xeon).", "HISS single point with a search for lower states in our DFT code, 3 runs (211 atoms): 1,715 to 4,237 s each on 32 vCPUs (AMD EPYC, Intel Xeon).", "HISS single point with a search for lower states in our DFT code (210 atoms): 122 s on one H200.", "TASK single point with a search for lower states in our DFT code, 4 runs (210 to 211 atoms): 307 to 532 s each on 32 vCPUs (AMD EPYC).", "HSE06 relaxation in our DFT code, 3 runs (421 atoms): 71 to 160 s each on one H100."]}